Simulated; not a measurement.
{"formula": "HgIn2IBr", "space_group": "C2/m", "property": "orbital make-up of the electronic states", "method": {"name": "r²SCAN+rVV10, with Löwdin's projections of the states", "program": "our DFT code", "known_error": "In our tests on 61 crystals, our DFT code and VASP agreed within 0.05 eV on a centre and 1 point on a share nine times in ten, but another choice of orbitals often changes a share by 10 to 60% of itself, and typically moves a centre by 0.1 eV, or by 0.3 for an early metal's d and 0.7 for a metal's p."}, "notes": ["Our DFT code projects the states on free atoms' orbitals, made orthogonal by Löwdin's method, and our own script averages over energy, so counts and shares are approximate.", "A shell's centre is the mean energy of the middle 80% of its filled states, over all its element's atoms, and its marks are the means around their 10% and 90% points. Its count includes its share of the bonds, so a formally empty shell has one too.", "Energies are from the valence-band top, and states are counted down to −17 eV. A shell may have gaps between its marks, so its centre is a mean and needn't be a level. Weight in a distant band can pull a mark far out, and the centre too.", "The shares of the highest filled and the lowest empty state are means over any states that are degenerate with them. Those within 0.3 eV can differ, since a flatter band nearby can outweigh that state.", "The rest of the states lies in shells that aren't named, such as most elements' outer s, or in no orbital, as between the atoms. Most metals' empty p shells aren't projected on, so their neighbours' counts and shares take in part of that weight.", "These states are calculated without spin–orbit coupling, which would split Br 4p, Hg 5d, I 5p and In 5p."], "caution": "The crystal's structure or ground state is in some doubt; see the notes after the results.", "values": {"filled_shells": {"Hg 5d": {"electrons_per_atom": 10.0, "centre_eV": -7.0, "lower_mark_eV": -7.4, "upper_mark_eV": -6.5}, "In 5s": {"electrons_per_atom": 1.7, "centre_eV": -4.18, "lower_mark_eV": -7.1, "upper_mark_eV": -1.0}, "In 5p": {"electrons_per_atom": 1.3, "centre_eV": null, "lower_mark_eV": null, "upper_mark_eV": -1.5}, "I 5p": {"electrons_per_atom": 5.2, "centre_eV": -2.93, "lower_mark_eV": -5.0, "upper_mark_eV": -1.6}, "Br 4p": {"electrons_per_atom": 5.3, "centre_eV": -3.6, "lower_mark_eV": -5.5, "upper_mark_eV": -2.0}}, "shares_within_0.3_eV_of_the_valence_band_top_percent": {"In 5s": 51, "I 5p": 13, "In 5p": 12, "Br 4p": 10, "the rest": 12}, "shares_within_0.3_eV_of_the_conduction_band_bottom_percent": {"In 5p": 67, "In 5s": 6, "I 5p": 4, "Br 4p": 2, "Hg 5d": 1, "the rest": 20}, "shares_of_the_highest_filled_state_percent": {"In 5s": 56, "I 5p": 14, "Br 4p": 11, "In 5p": 8, "the rest": 11}, "shares_of_the_lowest_empty_state_percent": {"In 5p": 73, "In 5s": 8, "I 5p": 3, "Hg 5d": 1, "the rest": 14}}, "structure": {"cell": {"a": 15.474, "b": 4.863, "c": 9.36, "beta": 99.62}, "sites": [["Hg", "4i", 0.0956, 0, 0.4849], ["In", "4i", 0.163, 0, 0.8251], ["In", "4i", 0.3239, 0, 0.653], ["I", "4i", 0.4691, 0, 0.2182], ["Br", "4i", 0.1685, 0, 0.134]], "relaxed_in": "r²SCAN+rVV10", "starting_structure": "a calculated one from the Alexandria database"}, "ground_state": {"method": "r²SCAN+rVV10", "program": "our DFT code", "energy_above_hull_meV_per_atom": 94, "magnetic_order": "none"}, "notes_on_the_results": {"notes": ["Part of In 5p lies far down, among the s bands, which pull its lower mark down to −11.8 eV, and can pull its centre too, which comes out at −4.37 eV, so neither is given as a value.", "The remaining notes are on the crystal's structure and ground state.", "At its size, the gap in r²SCAN+rVV10 is typically 20 to 40% too narrow, by our tests, and can be under half the real one."]}, "run_times": {"this_property": ["Our DFT code, r²SCAN+rVV10 single point with density of states (10 atoms, 196 k-points, 864-point k-mesh for the density of states): 81 s on 16 vCPUs (Intel Xeon)."]}}